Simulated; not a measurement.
{"material": "amorphous Ga₀.₆Ti₀.₄O₁.₇ on monolayer WSe₂", "family": "amorphous insulators on monolayer channels", "design": {"channel": "WSe2", "host": "Ga", "guest": "Ti", "share": 0.4, "nitrogen": 0}, "what": "one periodic stack of amorphous Ga₀.₆Ti₀.₄O₁.₇ and monolayer WSe₂, with two interfaces", "formula": "Ga30Ti20W12H8O89Se24", "method": "A stack is periodic, with one perfect trigonal prismatic sheet of 12 formula units between the two faces of a film of the insulator. The film was melted and quenched alone by the learned potential PET-MAD, with every mass set to 25 u, and four hydrogens on each face, which extra anions balance (two H₂O in an oxide). Restraints kept it within 21 Å, the anions apart, and each hydrogen on an anion near its face. That potential, with D3's dispersion, laid the sheet on the film and set the stack's height. Then r²SCAN+rVV10 relaxed its atoms for up to about eight steps at Γ, and r²SCAN at one other k-point lined up the sheet and the film's middle by the potentials at their atoms. The insulator's edges are medians over 6 cells of the glass alone, which PET-MAD quenched and r²SCAN relaxed. They are from PBE0 with 1/ε∞ of exact exchange, in one snapshot of PET-MAD's zero-point and 300 K vibrations. The sheet is cut from the 2H crystal, as r²SCAN+rVV10 relaxes that. Its edges are the free sheet's in HSE06, each moved as spin–orbit coupling moves r²SCAN's. The code is our DFT code, but for the crystal, the spin–orbit shifts and the glass's ε∞, which are VASP's.", "check_against_measurements": {"summary": "This method failed its check, against 20 barriers for holes by photoemission on MoS₂ and WS₂ of one or more layers. A change of insulator was 1.31 eV off (root mean square), where 0.5 was allowed and predicting no change gives 1.28. The values were 1.0 eV off, and the worst, one each of TiO₂ and ZnO, 2.5 eV. Three changes of channel on silica were 0.95 eV off, against 0.57. Six conduction edges by internal photoemission were from 0.4 eV too low to 1.4 eV too high. These figures are from before hydrogen was tethered to the anions in the melt. The channel's gap, which the barrier for electrons subtracts, is unchecked, as are the density, the permittivity and the bonds.", "properties": {}}, "caveats": ["The barriers rest on the dipoles of the film's faces, which the potential and the assumed amount of hydrogen set, and the standard errors leave that out. The potential feels no long-range field, and nothing keeps a film unpolarised. So a stack's barriers are for the film's middle, between faces whose own can differ by 2 eV. An insulator that is grown on a sheet may meet it quite differently, and its screening of the sheet's gap isn't included.", "A stack has a gap if r²SCAN gives it over 0.3 eV at its one k-point. The others are averaged in, and the mean is unsound if they are the majority.", "By our own rule, a cell is partly crystallised if its cations' strongest Bragg peak is over half a perfect crystal's. Glassy ones have 0.15 to 0.4 of it, and some lie between.", "The hybrid's gaps of these glasses can miss those of real films by about 2 eV either way. Silica's is 9.9 eV against a measured 8.9 (Afanas'ev and Stesmans, 2000).", "The quick quench leaves defects in some films, such as molecules of water, or silicon with under four anions."], "this_stack": {"electron_barrier_ev": 0.759, "hole_barrier_ev": 3.042, "r2scan_gap_at_one_k_point_ev": 1.74}, "mean_of_all_stacks": {"electron_barrier_ev": 0.249, "hole_barrier_ev": 3.554, "percent_with_a_gap": 100.0}, "partly_crystallised": false, "strongest_bragg_peak_of_the_cations": 0.198, "closest_pair_across_without_hydrogen": {"atoms": "Se–Ga", "angstrom": 2.69}, "hydrogens_on_no_anion": 0, "oxygens_with_two_or_more_hydrogens": 0, "quench_ps": 15.0, "structure_from_learned_potential": {"lattice_angstrom": [[11.424, 0.0, 0.0], [-5.712, 9.894, 0.0], [0.0, 0.0, 26.534]], "sites_fractional": [["W", 0.1794, 0.6841, 0.0618], ["Se", 0.8455, 0.3496, 0.9994], ["Se", 0.8477, 0.3523, 0.1252], ["W", 0.3465, 0.0176, 0.0631], ["Se", 0.0131, 0.6844, 0.9989], ["Se", 0.0132, 0.6845, 0.1245], ["W", 0.1792, 0.1843, 0.0623], ["Se", 0.8464, 0.851, 0.9991], ["Se", 0.8461, 0.8504, 0.1246], ["W", 0.3458, 0.5173, 0.0618], ["Se", 0.0129, 0.184, 0.9993], ["Se", 0.0124, 0.1841, 0.1248], ["W", 0.5127, 0.8511, 0.0619], ["Se", 0.1793, 0.5172, 0.9989], ["Se", 0.1795, 0.5176, 0.1246], ["W", 0.5135, 0.3514, 0.0631], ["Se", 0.1811, 0.0184, 0.9997], ["Se", 0.1787, 0.0175, 0.1251], ["W", 0.68, 0.6842, 0.0617], ["Se", 0.3471, 0.3501, 0.9996], ["Se", 0.3457, 0.3513, 0.125], ["W", 0.8461, 0.0173, 0.062], ["Se", 0.513, 0.6843, 0.9991], ["Se", 0.5126, 0.6844, 0.1239], ["W", 0.681, 0.1842, 0.0634], ["Se", 0.3466, 0.8522, 0.9994], ["Se", 0.3459, 0.8499, 0.125], ["W", 0.8471, 0.5177, 0.0618], ["Se", 0.5153, 0.1852, 0.0021], ["Se", 0.5131, 0.1845, 0.1261], ["W", 0.013, 0.8509, 0.0619], ["Se", 0.679, 0.5162, 0.9993], ["Se", 0.6815, 0.5187, 0.1245], ["W", 0.0129, 0.3508, 0.062], ["Se", 0.6797, 0.0183, 0.9996], ["Se", 0.6793, 0.016, 0.1252], ["Ga", 0.8879, 0.1053, 0.8085], ["O", 0.0361, 0.9974, 0.4105], ["O", 0.6381, 0.944, 0.3208], ["O", 0.1387, 0.0291, 0.5048], ["O", 0.8491, 0.8338, 0.3441], ["Ga", 0.4662, 0.133, 0.8368], ["Ga", 0.3806, 0.8241, 0.6953], ["O", 0.7305, 0.0256, 0.5363], ["Ti", 0.471, 0.6808, 0.5974], ["Ga", 0.1557, 0.0671, 0.8162], ["Ti", 0.6517, 0.6376, 0.4882], ["O", 0.5529, 0.6735, 0.3582], ["O", 0.9577, 0.9854, 0.5782], ["Ti", 0.2766, 0.8474, 0.8048], ["O", 0.3373, 0.0569, 0.4437], ["O", 0.2643, 0.1378, 0.3395], ["O", 0.0932, 0.7357, 0.8013], ["Ga", 0.2153, 0.9955, 0.7074], ["O", 0.968, 0.6552, 0.6882], ["O", 0.0523, 0.3029, 0.4251], ["Ti", 0.5096, 0.0692, 0.4437], ["O", 0.4628, 0.2981, 0.5195], ["O", 0.4839, 0.9851, 0.8153], ["O", 0.6367, 0.2841, 0.6792], ["O", 0.9933, 0.5528, 0.4214], ["Ti", 0.9427, 0.8095, 0.3945], ["O", 0.7966, 0.5032, 0.6037], ["O", 0.3494, 0.7818, 0.3581], ["Ti", 0.343, 0.6047, 0.3489], ["O", 0.576, 0.7419, 0.4672], ["O", 0.5116, 0.3609, 0.6076], ["O", 0.3778, 0.3427, 0.7167], ["O", 0.282, 0.0553, 0.5794], ["O", 0.2743, 0.2425, 0.826], ["O", 0.8038, 0.832, 0.5029], ["O", 0.2842, 0.8505, 0.6396], ["Ga", 0.9909, 0.4053, 0.3879], ["O", 0.5917, 0.7024, 0.7305], ["O", 0.5568, 0.5746, 0.5477], ["O", 0.8535, 0.9124, 0.7007], ["Ga", 0.469, 0.9459, 0.3293], ["O", 0.2288, 0.2515, 0.5809], ["O", 0.2669, 0.9953, 0.8311], ["Ti", 0.092, 0.7604, 0.6268], ["Ti", 0.5995, 0.5396, 0.3865], ["O", 0.2948, 0.7461, 0.8587], ["Ga", 0.2065, 0.2639, 0.319], ["O", 0.9747, 0.0072, 0.8287], ["O", 0.7583, 0.6611, 0.4165], ["Ti", 0.3793, 0.3921, 0.5512], ["Ga", 0.3319, 0.1071, 0.5131], ["O", 0.2901, 0.8988, 0.7354], ["O", 0.6465, 0.5081, 0.6882], ["Ga", 0.6774, 0.6013, 0.7476], ["Ti", 0.4021, 0.7419, 0.4728], ["Ga", 0.6265, 0.9555, 0.8235], ["Ga", 0.7015, 0.8481, 0.3605], ["O", 0.568, 0.9481, 0.7046], ["O", 0.5644, 0.0653, 0.6173], ["Ti", 0.956, 0.4468, 0.5871], ["O", 0.3381, 0.7094, 0.7538], ["O", 0.1069, 0.1741, 0.6584], ["O", 0.2582, 0.7702, 0.4542], ["O", 0.1395, 0.4153, 0.6898], ["Ga", 0.972, 0.1214, 0.3955], ["O", 0.3489, 0.4903, 0.6071], ["O", 0.6205, 0.4033, 0.3625], ["Ga", 0.2231, 0.0868, 0.4069], ["Ga", 0.3905, 0.4857, 0.2507], ["Ga", 0.7987, 0.9784, 0.5932], ["O", 0.1016, 0.9263, 0.6532], ["O", 0.7442, 0.5275, 0.5034], ["Ti", 0.9891, 0.8802, 0.5208], ["Ga", 0.2106, 0.5261, 0.7451], ["Ga", 0.6744, 0.2821, 0.3792], ["O", 0.3298, 0.594, 0.4291], ["O", 0.5237, 0.768, 0.8401], ["O", 0.3139, 0.4839, 0.7862], ["O", 0.5539, 0.5496, 0.2239], ["Ti", 0.1727, 0.3522, 0.6277], ["Ti", 0.4944, 0.321, 0.6733], ["O", 0.5299, 0.0942, 0.3702], ["O", 0.8119, 0.0925, 0.6507], ["O", 0.3721, 0.1261, 0.6757], ["Ti", 0.7908, 0.4728, 0.6697], ["O", 0.7489, 0.9388, 0.7801], ["O", 0.5179, 0.4975, 0.4455], ["Ti", 0.9649, 0.6267, 0.7564], ["O", 0.9811, 0.7652, 0.4662], ["O", 0.4111, 0.7313, 0.5421], ["Ga", 0.672, 0.1303, 0.6786], ["Ti", 0.6454, 0.3966, 0.5527], ["O", 0.0363, 0.4968, 0.7605], ["O", 0.0873, 0.7965, 0.3708], ["Ga", 0.1324, 0.0695, 0.6063], ["Ga", 0.6269, 0.1054, 0.5512], ["O", 0.2724, 0.3131, 0.256], ["O", 0.6512, 0.2335, 0.4482], ["Ga", 0.9482, 0.3384, 0.7211], ["O", 0.1488, 0.5459, 0.357], ["O", 0.5074, 0.2578, 0.7845], ["Ga", 0.6914, 0.3034, 0.7794], ["O", 0.982, 0.2024, 0.7509], ["O", 0.7074, 0.2922, 0.8467], ["Ti", 0.1686, 0.7036, 0.3956], ["Ti", 0.3983, 0.3618, 0.7837], ["O", 0.4703, 0.0536, 0.5175], ["O", 0.4036, 0.9885, 0.275], ["O", 0.7917, 0.9899, 0.4123], ["Ga", 0.8985, 0.8933, 0.7683], ["O", 0.0395, 0.342, 0.5905], ["O", 0.7937, 0.4756, 0.7538], ["O", 0.8507, 0.7158, 0.7717], ["Ga", 0.9228, 0.5847, 0.48], ["O", 0.4613, 0.1637, 0.9024], ["Ga", 0.951, 0.0959, 0.6927], ["O", 0.3068, 0.4235, 0.3601], ["O", 0.0291, 0.1796, 0.3329], ["O", 0.028, 0.7839, 0.5683], ["Ga", 0.4719, 0.6524, 0.7841], ["O", 0.885, 0.3779, 0.6623], ["O", 0.7611, 0.2129, 0.7422], ["O", 0.7187, 0.2903, 0.5553], ["O", 0.6566, 0.8198, 0.6205], ["O", 0.2869, 0.425, 0.5044], ["O", 0.0977, 0.0036, 0.7513], ["O", 0.4066, 0.71, 0.6523], ["O", 0.8313, 0.2972, 0.3588], ["O", 0.2571, 0.2467, 0.4327], ["O", 0.3589, 0.6076, 0.2814], ["O", 0.0861, 0.6002, 0.6141], ["O", 0.9744, 0.5003, 0.5243], ["O", 0.5536, 0.5284, 0.7997], ["Ga", 0.3898, 0.0296, 0.621], ["O", 0.5416, 0.9267, 0.4525], ["O", 0.771, 0.1012, 0.8551], ["Ga", 0.6664, 0.8584, 0.6922], ["Ga", 0.7102, 0.9238, 0.4759], ["Ti", 0.2492, 0.3943, 0.4371], ["H", 0.3084, 0.1055, 0.3168], ["H", 0.7085, 0.0385, 0.3207], ["H", 0.3415, 0.9088, 0.2561], ["H", 0.6056, 0.6457, 0.2293], ["H", 0.4345, 0.7527, 0.854], ["H", 0.7497, 0.2376, 0.855], ["H", 0.2146, 0.662, 0.8672], ["H", 0.3791, 0.0899, 0.9155]]}, "structure_after_r2scan": {"lattice_angstrom": [[11.424, 0.0, 0.0], [-5.712, 9.894, 0.0], [0.0, 0.0, 26.534]], "sites_fractional": [["W", 0.2436, 0.7647, 0.0831], ["Se", 0.9097, 0.4309, 0.0206], ["Se", 0.9105, 0.4316, 0.1463], ["W", 0.4111, 0.0995, 0.0833], ["Se", 0.0769, 0.765, 0.0203], ["Se", 0.0774, 0.7649, 0.1462], ["W", 0.2419, 0.264, 0.0836], ["Se", 0.9106, 0.9316, 0.0205], ["Se", 0.9107, 0.9318, 0.1462], ["W", 0.4103, 0.6003, 0.0831], ["Se", 0.0768, 0.2645, 0.0202], ["Se", 0.0764, 0.2647, 0.1467], ["W", 0.5776, 0.9317, 0.0833], ["Se", 0.2432, 0.5981, 0.02], ["Se", 0.2431, 0.5983, 0.1463], ["W", 0.5783, 0.4319, 0.0839], ["Se", 0.2439, 0.0986, 0.0204], ["Se", 0.2439, 0.0983, 0.1464], ["W", 0.7437, 0.7645, 0.0834], ["Se", 0.4106, 0.4316, 0.021], ["Se", 0.4093, 0.4334, 0.1455], ["W", 0.9105, 0.0987, 0.0834], ["Se", 0.5776, 0.7655, 0.0202], ["Se", 0.5775, 0.7655, 0.1464], ["W", 0.7428, 0.2647, 0.0836], ["Se", 0.4109, 0.9322, 0.0203], ["Se", 0.4105, 0.9316, 0.1459], ["W", 0.9105, 0.5984, 0.0833], ["Se", 0.5775, 0.2659, 0.0203], ["Se", 0.5767, 0.2648, 0.147], ["W", 0.0775, 0.9317, 0.0833], ["Se", 0.7434, 0.5976, 0.0204], ["Se", 0.7452, 0.5989, 0.1466], ["W", 0.0771, 0.431, 0.0833], ["Se", 0.7437, 0.0988, 0.0204], ["Se", 0.7437, 0.0981, 0.1464], ["Ga", 0.8527, 0.0799, 0.7967], ["O", 0.0287, 0.9723, 0.4023], ["O", 0.6295, 0.9321, 0.3145], ["O", 0.1226, 0.0083, 0.4981], ["O", 0.8365, 0.8137, 0.3373], ["Ga", 0.4571, 0.1306, 0.8381], ["Ga", 0.3567, 0.8076, 0.6922], ["O", 0.7133, 0.0017, 0.5316], ["Ti", 0.4485, 0.6652, 0.5972], ["Ga", 0.13, 0.0536, 0.8118], ["Ti", 0.6443, 0.6115, 0.4771], ["O", 0.5408, 0.6653, 0.3541], ["O", 0.9381, 0.9611, 0.5719], ["Ti", 0.2508, 0.8413, 0.8038], ["O", 0.3259, 0.0322, 0.4393], ["O", 0.2703, 0.1133, 0.3334], ["O", 0.0667, 0.7198, 0.7956], ["Ga", 0.1983, 0.9766, 0.7007], ["O", 0.9407, 0.6307, 0.6836], ["O", 0.0536, 0.2855, 0.4183], ["Ti", 0.4983, 0.0427, 0.44], ["O", 0.4483, 0.2705, 0.5146], ["O", 0.4525, 0.9695, 0.8138], ["O", 0.6112, 0.2644, 0.6849], ["O", 0.9932, 0.531, 0.4158], ["Ti", 0.9299, 0.7849, 0.3869], ["O", 0.7759, 0.4899, 0.5986], ["O", 0.3415, 0.7601, 0.349], ["Ti", 0.34, 0.5872, 0.3389], ["O", 0.561, 0.7144, 0.466], ["O", 0.4963, 0.3349, 0.6035], ["O", 0.3536, 0.3297, 0.7089], ["O", 0.2612, 0.0289, 0.573], ["O", 0.2397, 0.23, 0.8203], ["O", 0.7917, 0.8096, 0.4947], ["O", 0.2634, 0.8347, 0.6358], ["Ga", 0.9894, 0.3841, 0.381], ["O", 0.5639, 0.6809, 0.7242], ["O", 0.5608, 0.5299, 0.5383], ["O", 0.8379, 0.8956, 0.6962], ["Ga", 0.4586, 0.9296, 0.3245], ["O", 0.2156, 0.232, 0.5752], ["O", 0.2344, 0.9796, 0.8312], ["Ti", 0.0714, 0.7404, 0.6212], ["Ti", 0.5735, 0.51, 0.3766], ["O", 0.2693, 0.7318, 0.8545], ["Ga", 0.2188, 0.2438, 0.3145], ["O", 0.9428, 0.9842, 0.8176], ["O", 0.7358, 0.6358, 0.4079], ["Ti", 0.3706, 0.3697, 0.5459], ["Ga", 0.3169, 0.0819, 0.5075], ["O", 0.2712, 0.8852, 0.733], ["O", 0.628, 0.4909, 0.6835], ["Ga", 0.6518, 0.5839, 0.7425], ["Ti", 0.3885, 0.7145, 0.4683], ["Ga", 0.5924, 0.9348, 0.817], ["Ga", 0.6927, 0.8342, 0.3543], ["O", 0.5425, 0.9335, 0.6965], ["O", 0.5533, 0.0623, 0.6112], ["Ti", 0.9357, 0.4222, 0.5812], ["O", 0.3175, 0.6904, 0.748], ["O", 0.0911, 0.1549, 0.6513], ["O", 0.2535, 0.7552, 0.4459], ["O", 0.1182, 0.395, 0.6826], ["Ga", 0.971, 0.1026, 0.3901], ["O", 0.3431, 0.4725, 0.6014], ["O", 0.6081, 0.3767, 0.362], ["Ga", 0.2166, 0.0609, 0.3991], ["Ga", 0.4072, 0.4648, 0.2459], ["Ga", 0.7772, 0.9511, 0.5891], ["O", 0.0777, 0.9035, 0.6481], ["O", 0.7383, 0.5029, 0.4929], ["Ti", 0.9741, 0.8587, 0.5138], ["Ga", 0.1905, 0.5089, 0.7376], ["Ga", 0.6674, 0.2593, 0.3777], ["O", 0.3153, 0.573, 0.423], ["O", 0.4945, 0.7489, 0.8348], ["O", 0.2886, 0.4649, 0.7799], ["O", 0.5811, 0.5215, 0.2605], ["Ti", 0.1611, 0.335, 0.622], ["Ti", 0.4702, 0.3022, 0.6691], ["O", 0.5226, 0.0728, 0.3679], ["O", 0.7944, 0.0709, 0.6447], ["O", 0.3508, 0.1082, 0.6685], ["Ti", 0.7731, 0.4609, 0.6647], ["O", 0.7057, 0.921, 0.7683], ["O", 0.499, 0.4725, 0.437], ["Ti", 0.9413, 0.6021, 0.753], ["O", 0.9657, 0.7426, 0.4583], ["O", 0.3914, 0.7049, 0.5382], ["Ga", 0.6581, 0.1161, 0.6718], ["Ti", 0.6351, 0.3879, 0.5462], ["O", 0.0162, 0.4782, 0.753], ["O", 0.0723, 0.767, 0.364], ["Ga", 0.1145, 0.0484, 0.5997], ["Ga", 0.6209, 0.0963, 0.5452], ["O", 0.2802, 0.2933, 0.2517], ["O", 0.644, 0.2053, 0.4462], ["Ga", 0.927, 0.3194, 0.7143], ["O", 0.1439, 0.5229, 0.3486], ["O", 0.4656, 0.2345, 0.7784], ["Ga", 0.6468, 0.2714, 0.7624], ["O", 0.9628, 0.1833, 0.7435], ["O", 0.6521, 0.2421, 0.832], ["Ti", 0.1636, 0.6813, 0.3881], ["Ti", 0.3698, 0.3409, 0.7778], ["O", 0.4581, 0.0291, 0.5135], ["O", 0.3775, 0.989, 0.2812], ["O", 0.7863, 0.9713, 0.407], ["Ga", 0.8969, 0.8729, 0.759], ["O", 0.0279, 0.3256, 0.5851], ["O", 0.7722, 0.4517, 0.7509], ["O", 0.8264, 0.6931, 0.7654], ["Ga", 0.9179, 0.5647, 0.4723], ["O", 0.4297, 0.1594, 0.9022], ["Ga", 0.9362, 0.0792, 0.6857], ["O", 0.3265, 0.4113, 0.3548], ["O", 0.0405, 0.1654, 0.3285], ["O", 0.0133, 0.7626, 0.5612], ["Ga", 0.4465, 0.632, 0.7795], ["O", 0.8525, 0.3484, 0.6552], ["O", 0.7434, 0.189, 0.7363], ["O", 0.7159, 0.2811, 0.5507], ["O", 0.6318, 0.7993, 0.619], ["O", 0.2841, 0.4063, 0.4978], ["O", 0.0867, 0.9916, 0.7453], ["O", 0.3685, 0.6844, 0.6481], ["O", 0.824, 0.274, 0.356], ["O", 0.2467, 0.2208, 0.4249], ["O", 0.3545, 0.5796, 0.2729], ["O", 0.0594, 0.5763, 0.6117], ["O", 0.9678, 0.4869, 0.5198], ["O", 0.527, 0.5084, 0.7938], ["Ga", 0.3746, 0.0127, 0.6149], ["O", 0.5311, 0.8999, 0.4471], ["O", 0.7435, 0.0801, 0.8458], ["Ga", 0.651, 0.8512, 0.6956], ["Ga", 0.6968, 0.9004, 0.4707], ["Ti", 0.2535, 0.3762, 0.4301], ["H", 0.3131, 0.0736, 0.3111], ["H", 0.6997, 0.0267, 0.3139], ["H", 0.3349, 0.9323, 0.2533], ["H", 0.6432, 0.6164, 0.2557], ["H", 0.4044, 0.7338, 0.8487], ["H", 0.7008, 0.193, 0.8414], ["H", 0.19, 0.6491, 0.8642], ["H", 0.3353, 0.1036, 0.9103]]}, "definitions": "The barrier for holes is the channel's valence edge less the insulator's, and that for electrons is the insulator's conduction edge less the channel's. By our own rule, the glass's valence edge passes over one filled level for every 20 anions, which in oxides usually puts it 0.2 to 0.7 eV under the highest, and with nitrogen can put it further. Its conduction edge passes over up to as many empty levels that are spread over fewer than ten atoms.", "run_times": ["r²SCAN and HSE06 on the channel in our DFT code, 2 runs (3 to 12 atoms): 24 to 45 s each on 16 vCPUs (AMD EPYC, Intel Xeon).", "melt, quench and vibrations of the glass with PET-MAD, 6 runs (116 atoms): 2,229 to 3,043 s each on 4 vCPUs (AMD EPYC).", "r²SCAN relaxation of the glass in our DFT code, 6 runs (116 atoms): 221 to 448 s each on 16 vCPUs (AMD EPYC).", "levels of the glass in our DFT code, once with HSE06 and twice with dielectric-dependent PBE0, 6 runs (116 atoms): 527 to 951 s each on 16 vCPUs (AMD EPYC, Intel Xeon).", "melt and quench of the film with PET-MAD, 16 runs (147 atoms): 1,095 to 5,265 s each on 4 vCPUs (AMD EPYC, Intel Xeon).", "relaxation of the sheet on the film with PET-MAD and D3, 16 runs (183 atoms): 230 to 842 s each on 4 vCPUs (AMD EPYC, Intel Xeon).", "r²SCAN+rVV10 relaxation of the stack in our DFT code, 16 runs (183 atoms): 98 to 645 s each on 16 vCPUs (AMD EPYC, Intel Xeon)."]}